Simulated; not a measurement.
{"formula": "NbMnCoGa", "space_group": "I-4m2", "property": "magnetic ground state among collinear orders", "method": {"name": "r²SCAN", "program": "dft", "known_error": "On metals of V to Ni other than oxides and halides in our tests, it told rightly whether a magnet has a net moment or is an antiferromagnet in 82 of 96, made strong magnets' net moments 14% too large on average, and gave moments to 13 of 22 that have no magnetic order. Its competing phases and elements may have used any of our builds. Put on one zero, their energies agreed within 0.13 meV per atom in nine of ten, but about one magnetic run in fifty ended in another state."}, "notes": ["The moments are spins alone, and a site's is that within a sphere whose radius is about 0.4 of its atom's shortest bond.", "r²SCAN puts the magnetic metals Cr, Fe and Co too low in energy beside many of their compounds, so one that has been made can seem unstable, most of all where that element is among its competing phases.", "Plain r²SCAN's moments in the antiferromagnetic metals that we tested were about right where the measured ones are large, but 1 to 2 μB too high where those are about 2 μB or less. Plain r²SCAN also gives moments, small or large, to many metals that have no magnetic order."], "caution": "Some of these results are doubtful; see the notes after them.", "structure": {"cell": {"a": 4.32, "c": 5.843}, "sites": [["Nb", "2a", 0, 0, 0], ["Mn", "2c", 0, 0.5, 0.25], ["Co", "2d", 0, 0.5, 0.75], ["Ga", "2b", 0, 0, 0.5]], "relaxed_in": "r²SCAN", "starting_structure": "a calculated one from the Open Quantum Materials Database"}, "values": {"magnetic_order": "antiferromagnetic", "kind_of_order_is_decided_in_this_method": true, "net_moment_μB_per_formula_unit": 0.0, "site_moments_μB": {"Mn": [2.64, -2.64], "Co": [1.43, -1.43]}, "list_of_orders": [{"order": "the ground state's order (spins opposed in 1/3 of the Co–Mn pairs at 3.04 Å)", "energy_meV_per_magnetic_atom": -24}, {"order": "parallel spins (3.3 μB on Mn)", "energy_meV_per_magnetic_atom": 0}, {"order": "spins opposed in half of the Co–Mn pairs at 3.04 Å", "energy_meV_per_magnetic_atom": 34}, {"order": "Co opposed to Mn (spins opposed in all of the Co–Mn pairs at 3.04 Å) (1.6 μB on Mn)", "energy_meV_per_magnetic_atom": 74}]}, "ground_state": {"method": "r²SCAN", "program": "dft", "energy_above_hull_meV_per_atom": 183}, "notes_on_the_results": {"notes": ["By their coarse meshes of k-points, the list's energies can be several meV off.", "The crystal's relaxation began in space group F-43m with 4 atoms in the primitive cell, and didn't keep that symmetry.", "Spins are opposed in all of the Co–Mn pairs at 2.92 Å and in none at 3.05 Å. The spins form alternating (001) layers, 2.9 Å apart. In the usual cubic axes of the undistorted crystal, they are (100) layers.", "This is the lowest state found from seven collinear starts. The list's distances and energies, per Mn or Co atom, are from rougher runs with fewer k-points, on the structure relaxed from parallel spins. With the two compared states relaxed and with the full k-points, this state lies 42 meV per Mn or Co atom below parallel spins. The list leaves out further states, from +103 up."]}}